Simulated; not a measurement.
{"formula": "Tl2IrBr2Cl4", "space_group": "C2/m", "property": "electric field gradients and quadrupole couplings", "method": {"name": "r²SCAN+rVV10", "program": "our DFT code", "known_error": "These runs use our DFT code's usual PAW data, as the ground state did."}, "notes": ["The gradients are for atoms at rest. Vzz is the tensor's principal value of largest size. A coupling is the size of eQVzz/h, for the isotope's tabulated quadrupole moment Q (Stone, IAEA, INDC(NDS)-0833, 2021).", "Spin–orbit coupling is left out, which can move the gradients at and beside Tl and Ir. In our tests it moved some heavy elements' by next to nothing, and Bi's in Bi₂Se₃ by over half.", "We haven't compared a gradient at Tl with measurement, so the known error doesn't cover it.", "The gradients are those of the magnetic state, whose order, uneven filling of the orbitals or slight distortion can give a site a gradient or an asymmetry that the structure's symmetry forbids. Where it makes a site's atoms differ, the largest is given. An NQR line leaves out the hyperfine field of that order, which would split it.", "The gradient at Ir depends on how its open d shell is filled, which spin–orbit coupling, left out here, can change. In our tests on four salts of Fe with nearly degenerate d orbitals, the splittings were mostly 1.6 to 3 times too large.", "The remaining notes are on the crystal's structure and ground state.", "Without a U, r²SCAN+rVV10 can turn an insulating oxide or halide with moments into a metal.", "r²SCAN+rVV10 can give a metal moments that are too large, or that the real one lacks, and can choose the wrong order."], "caution": "Some of these results are doubtful; see the notes after them.", "values": {"sites": {"Tl": {"Vzz_1e21_V_per_m2": 3.16, "asymmetry": 0.0}, "Ir": {"Vzz_1e21_V_per_m2": 2.18, "asymmetry": 0.67, "Vzz_axis": "at 66° to its shortest bond (to Cl)", "isotope": "191Ir", "quadrupole_coupling_size_MHz": 43.1, "highest_NQR_line_MHz": 23.1}, "Br": {"Vzz_1e21_V_per_m2": 37.2, "asymmetry": 0.0, "isotope": "79Br", "quadrupole_coupling_size_MHz": 278, "highest_NQR_line_MHz": 139}, "Cl": {"Vzz_1e21_V_per_m2": 18.8, "asymmetry": 0.06, "isotope": "35Cl", "quadrupole_coupling_size_MHz": 37.2, "highest_NQR_line_MHz": 18.6}}}, "structure": {"cell": {"a": 12.088, "b": 6.88, "c": 6.902, "beta": 125.02}, "sites": [["Tl", "4i", 0.2486, 0, 0.7612], ["Ir", "2a", 0, 0, 0], ["Br", "4i", 0.2481, 0, 0.2712], ["Cl", "8j", 0.0105, 0.2384, 0.7728]], "relaxed_in": "r²SCAN+rVV10", "starting_structure": "a calculated one from the Alexandria database"}, "ground_state": {"method": "r²SCAN+rVV10", "program": "our DFT code", "energy_above_hull_meV_per_atom": 4, "magnetic_order": "ferromagnetic"}, "repeats": [{"of": "a calculation of field gradients", "report": ["Electric field gradients at Ir, by VASP in r²SCAN+rVV10, for the crystal at rest. Vzz is the tensor's principal value of largest size, in 10²¹ V/m², and η its asymmetry. C_Q is the size of eQVzz/h, for ¹⁹¹Ir, which has spin 3/2 and Q = +816 mb. Every atom is held where it was in our DFT code's calculation of the field gradients.", "Ir: Vzz = +3.99 at 81° to its shortest bond (to Cl) and η = 0.13, so ¹⁹¹Ir has C_Q = 78.6 MHz and its NQR line at 39.4 MHz.", "Vzz at other sites: Tl +2.89, Br +36.9, Cl +18.3.", "Spin–orbit coupling is left out, which can move the gradients at and beside Tl and Ir.", "The number of sites follows from the structure, which the repeat holds, so it isn't checked.", "In our repeats of about 150 crystals, VASP's gradients of over 10²¹ V/m² at Os to Hg differed in size from those of our DFT code by a median 19%, and were the larger four times in five."]}], "notes_on_the_results": {"notes": ["At Ir, a coarser mesh of k-points changes the gradient by 12%.", "By Löwdin's projections in our DFT code, Ir's d orbitals hold 7.50 electrons, and dxy + dx²−y² − (dxz + dyz)/2 − dz² is −0.03, with z along the axis of Vzz. These counts move charge from anions to cations, so they compare only between sites with like neighbours, and to about 0.03 electron. A positive imbalance makes Vzz more positive, but uneven p orbitals, which aren't counted, often outweigh it.", "The gradient at Ir is less sure than the known error says.", "At Tl, Br and Cl, a coarser mesh of k-points may change the gradient by up to a quarter, or by 0.04 × 10²¹ V/m² where it is small."]}, "run_times": {"this_property": ["Our DFT code, r²SCAN+rVV10 single point with electric field gradients (9 atoms, 12×12×12 k-mesh, spin-polarised): 86 s on 16 vCPUs (Intel Xeon).", "Our DFT code, r²SCAN+rVV10 single point with electric field gradients on a coarser k-mesh as a check (9 atoms, 784 k-points, spin-polarised): 85 s on 16 vCPUs (Intel Xeon).", "Our DFT code, r²SCAN+rVV10 single point (9 atoms, 384 k-points, spin-polarised): 72 s on 16 vCPUs (Intel Xeon).", "Together these used 65 vCPU-minutes."]}}